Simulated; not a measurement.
{"formula": "PrMn2Si2", "space_group": "I4/mmm", "property": "relaxed structure and formation energy", "method": {"name": "r²SCAN", "program": "our DFT code", "known_error": "On magnetic metals in our tests, it missed measured formation enthalpies by 0.08 eV per atom and volumes by 2% on average. Its competing phases and elements may have used any of our builds. Put on one zero, their energies agreed within 0.13 meV per atom in nine of ten, but about one magnetic run in fifty ended in another state."}, "notes": ["A learned potential took the relaxation's first steps, and DFT finished it. No distortion of lower symmetry was looked for, except any that an order of spins or orbitals brings, so the crystal may be unstable against one.", "The states at the Fermi level are averaged over about 0.1 eV.", "The formation energy is relative to double hcp Pr, antiferromagnetic δ-Mn (lower in r²SCAN than its usual form) and diamond Si.", "Our list of phases has no other structure of this formula, so none was compared.", "Pr is calculated as trivalent, with its 4f electrons held in the core, so their moment and levels are left out. Its PAW file is pslibrary's, regenerated with an added f projector that was set by agreement with VASP.", "r²SCAN can give a metal moments that are too large, or that the real one lacks, and can choose the wrong order.", "r²SCAN's large moments on Mn made several metals' volumes over 5% too large in our tests."], "caution": "Some of these results are doubtful; see the notes after them.", "values": {"formation_energy_eV_per_atom": -0.613, "energy_above_hull_meV_per_atom": 0, "band_gap_eV": 0.0, "states_at_fermi_level_per_eV_per_atom": 0.61, "unenhanced_sommerfeld_coefficient_mJ_per_K2_per_mol_of_atoms": 1.44, "density_g_per_cm3": 5.65, "volume_Å3_per_atom": 18.05, "magnetic_order_without_4f_moments": "antiferromagnetic", "kind_of_order_is_decided_in_this_method": true, "net_moment_without_4f_moments_μB_per_formula_unit": 0.0, "dimensions_of_bonding": 3, "is_polar": false, "nearest_neighbours_Å": {"Si–Si": 2.47, "Mn–Si": 2.49, "Pr–Si": 3.18}, "neighbours": {"Pr": "8 Si at 3.18 Å and 8 Mn at 3.34 Å", "Mn": "4 Si at 2.49 Å, 4 Mn at 2.93 Å and 4 Pr at 3.34 Å", "Si": "1 Si at 2.47 Å, 4 Mn at 2.49 Å and 4 Pr at 3.18 Å"}, "lowest_mixture_of_other_formulas": [{"formula": "PrMnSi", "space_group": "P4/nmm", "share_of_atoms": 0.36, "formation_energy_eV_per_atom": -0.602, "structure_is_from": "the Materials Project"}, {"formula": "Mn5Si3", "space_group": "P6_3/mcm", "share_of_atoms": 0.32, "formation_energy_eV_per_atom": -0.378, "structure_is_from": "the Materials Project"}, {"formula": "PrMnSi2", "space_group": "Cmcm", "share_of_atoms": 0.32, "formation_energy_eV_per_atom": -0.636, "structure_is_from": "the Materials Project"}], "energy_above_that_mixture_meV_per_atom": -72}, "measured": ["Measured at an unlisted temperature: a = 4.020 Å and c = 10.548 Å (Welter et al., Journal of Alloys and Compounds, 1993; COD 1008544). The relaxed volume is 5.8% larger. In the measured cell, the relaxed fractional coordinates put every atom within 0.03 Å of its measured place.", "The measured magnetic order of its Mn atoms is antiferromagnetic, down to 4.2 K, by magnetometry and Mössbauer spectroscopy (Nowik et al., Journal of Magnetism and Magnetic Materials, 1995).", "The measured Néel temperature of its Mn atoms is 368 K (quoted by Chatterji et al., arXiv:1110.1954, 2011).", "A real order can be non-collinear, or repeat over a longer distance than any of the few arrangements that are calculated.", "Measured: density 5.94 g/cm³ (ThCr2Si2 type, powder, 293 K, from lattice constants, neutron diffraction).", "Measured: volume 17.04 Å³/atom (diffraction).", "Measured: volume 17.05 Å³/atom (diffraction)."], "structure": {"cell": {"a": 4.149, "c": 10.482}, "sites": [["Pr", "2a", 0, 0, 0], ["Mn", "4d", 0, 0.5, 0.25], ["Si", "4e", 0, 0, 0.382]], "relaxed_in": "r²SCAN", "before_relaxation": {"source": "a measured one from the Crystallography Open Database", "space_group": "I4/mmm", "cell": {"a": 4.02, "c": 10.548}, "sites": [["Pr", "2a", 0, 0, 0], ["Mn", "4d", 0, 0.5, 0.25], ["Si", "4e", 0, 0, 0.3799]]}}, "notes_on_the_results": {"notes": ["The hull is built from a list of measured and predicted phases of these elements, in the same method. Most of those were relaxed by a learned potential and then loosely by DFT, which in a few left the potential's cell as it was. Where a further search of such a phase's structure and magnetic order ended lower and lowers the hull, that result counts.", "Its volume ends 6% larger than in the measured structure from which it began, which is beyond the usual error.", "The relaxed crystal is itself among the listed phases, one from the Materials Project, and the Materials Project or the COD lists a sample in its space group.", "Formation energies here have false steps from one lanthanide to the next. The energy above the hull mostly cancels these steps. These calculations overstate the lanthanides' contraction. In our r²SCAN tests against measured cells, insulators' volumes were typically 2% too large with Pr or Nd and 1 to 2% too small with Dy to Tm, against 0.5% too large with Y, La or Lu."]}, "run_times": {"relaxation_and_ground_state": ["Our DFT code, r²SCAN single point, 23 runs: from 6 s (5 atoms, 512 k-points, spin-polarised, light settings) to 24 s (5 atoms, 1,568 k-points, spin-polarised) on 4 vCPUs (AMD EPYC), summing to 5.2 min.", "Our DFT code, r²SCAN single point, 4 runs (spin-polarised): from 9 s (10 atoms, 288 k-points, light settings) to 36 s (20 atoms, 392 k-points) on 16 vCPUs (AMD EPYC), summing to 66 s.", "Our DFT code, r²SCAN relaxation, 3 runs (5 atoms, spin-polarised): from 14 s (400 k-points, 6 steps) to 21 s (512 k-points, 6 steps) on 4 vCPUs (AMD EPYC), summing to 56 s.", "Our DFT code, r²SCAN relaxation, 3 runs (spin-polarised): from 14 s (10 atoms, 256 k-points, 6 steps) to 26 s (20 atoms, 128 k-points, 6 steps) on 16 vCPUs (AMD EPYC), summing to 57 s.", "Our DFT code, r²SCAN single point with band energies (5 atoms, 1,568 k-points, bands at 210 k-points, spin-polarised): 15 s on 16 vCPUs (AMD EPYC).", "Together these used 61 vCPU-minutes."]}}